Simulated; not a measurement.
{"title": "Diffusion of Na through ZrN, by Zr vacancies", "series": ["Guests in ZrN, on the Zr site", "Na in conducting nitrides, on a metal's site"], "method": "Plane-wave PAW DFT in our DFT code, in a neutral periodic cell of the ideal crystal, of fixed size, at 0 K, with no zero-point energy or spin–orbit coupling. The learned potential PET-OMat-S 1.0 proposed starting structures, and gives none of the values. r²SCAN relaxed them with quicker settings: a 2×2×2 k-mesh, a smearing of 0.2 eV, coarser grids, larger cores for a host's late metals, and plane waves that fade out around 390 eV. r²SCAN's energies are single points at those structures, on a 6×6×6 mesh (interpolated from a coarser one) with that cutoff at 510 eV and a search for lower electronic and magnetic states, and are extrapolated from a smearing of 0.1 eV to none. PBEsol, RPBE and optB86b-vdW gave single points on the coarse mesh, with spin only where r²SCAN has moments and with those structures stretched to each one's own lattice, and take r²SCAN's correction for the mesh.", "search": "The potential found 4 forms and tried 23 paths between them. r²SCAN then made 5 relaxations, screened the saddles that could matter by single points, and made 2 climbing-image elastic bands, from bent starts. No saddle's vibrations were calculated. The search allows one vacancy, within 5.9 Å of the guest, and at most one host atom on a wrong site, so it leaves out clusters of vacancies. This is diffusion through the perfect lattice, while in a real film grain boundaries are often much faster.", "definitions": "The migration barrier is the highest saddle of the lowest path found on which the guest can travel without end, over the defect's lowest form. The pair has to travel as a whole, so the vacancy must also get round the guest, or leave it and come back. A binding energy is positive where the two attract. The activation energies are the highest saddle over the lone guest on its site, with and without the cost of making the vacancy, and hold at low temperature while few guests are paired. But where a vacancy costs less than the binding energy, most guests on these sites are paired in equilibrium, so the one with equilibrium vacancies counts from the pair, and equals the migration barrier. Clusters aren't allowed for. A guest that prefers another sort of site has to pay that difference too. A removed host atom goes to a reservoir at either of two limits. Each is where the host meets that pure element (hexagonal close-packed Zr; N₂ gas) or, if that comes first, where the other element's vacancies cost nothing. Each method has its own limits, which are named as in r²SCAN. These are outer bounds, which ignore antisites, the host's other compounds and any that the guest would form. A relaxation volume is by how much the defect would swell a free crystal, and directions are on the conventional cell's three axes.", "known_errors": "Against measurements, the main method's activation energies with equilibrium vacancies, taken at a pure element's chemical potential or midway between the two and not at these records' narrower limits, were 51% off on average (2.25 eV, and at worst 101% too high, for Mo in MoSi₂) for 10 cases in TiC, ZrC, NbC, NiAl, MoSi₂, TiSi₂, CoSi₂ and TiN, and 9 were too high. That misses our mark for the values. The other functionals erred alike. The cell's size and the search's limits explain a part. The rest, which wasn't tested, is probably that real samples are off stoichiometry, and diffuse by clusters of defects or along boundaries. So diffusion in a real film may be many decades faster. The barrier wasn't checked apart from the other terms. In tests, a final mesh 1.6 times as dense moved 9 barriers by 0.01 eV on average (0.4% of their size, and 0.03 eV at most), and 21 vacancies' formation energies by 0.03 eV on average (1.4% of their size, and 0.13 eV at most). Cells of twice the size moved 14 barriers by 0.09 eV on average (3.0% of their size, and 0.39 eV at most), and 12 vacancies' formation energies by 0.07 eV on average (2.3% of their size, and 0.29 eV at most). VASP in our DFT code's place moved 7 barriers by 0.01 eV on average (0.3% of their size, and 0.02 eV at most), and 4 vacancies' formation energies by 0.01 eV on average (0.3% of their size, and 0.02 eV at most). The search can miss a lower path or form. Of 53 routes that a test searched again, twice as hard and with other potentials, 4 ended with a saddle or a resting form over 0.1 eV lower, and 2 with one that much higher, by up to 23% of the barrier. Binding energies are less sure in proportion. The denser mesh moved 7 of them by 0.03 eV on average (9% of their size, and 0.06 eV at most), and the larger cells moved 10 by 0.04 eV (10%, and 0.14 eV at most).", "host": {"name": "ZrN", "structure": "rock salt", "space_group": "Fm-3m (225)", "r²SCAN lattice constants, Å": [4.586, 4.586, 4.586], "r²SCAN bulk modulus, GPa": 262, "supercell": "128 sites, at least 12.97 Å from their images", "formation energy, eV per atom": {"r²SCAN": -1.94, "PBEsol": -1.94, "RPBE": -1.54, "optB86b-vdW": -1.95}, "r²SCAN mean Bader charges, e": {"Zr": 1.98, "N": -1.98}, "r²SCAN chemical potentials, in eV from the pure elements'": {"Zr-rich (where N vacancies cost nothing)": {"Zr": -0.4, "N": -3.48}, "N-rich (where Zr vacancies cost nothing)": {"Zr": -2.62, "N": -1.26}}}, "values": {"migration barrier, eV": {"r²SCAN": 3.84, "PBEsol": 3.99, "RPBE": 3.64, "optB86b-vdW": 3.91}, "vacancy's formation energy, eV": {"against pure Zr": {"r²SCAN": 2.62, "PBEsol": 3.44, "RPBE": 2.42, "optB86b-vdW": 3.21}, "Zr-rich (where N vacancies cost nothing)": {"r²SCAN": 2.22, "PBEsol": 2.97, "RPBE": 1.97, "optB86b-vdW": 2.82}, "N-rich (where Zr vacancies cost nothing)": {"r²SCAN": 0.0, "PBEsol": 0.0, "RPBE": 0.0, "optB86b-vdW": 0.0}}, "activation energy with equilibrium vacancies, eV": {"Zr-rich (where N vacancies cost nothing)": {"r²SCAN": 6.07, "PBEsol": 6.95, "RPBE": 5.59, "optB86b-vdW": 6.72}, "N-rich (where Zr vacancies cost nothing)": {"r²SCAN": 3.86, "PBEsol": 3.99, "RPBE": 3.64, "optB86b-vdW": 3.91}}, "binding energy of the lowest pair, eV": {"r²SCAN": -0.02, "PBEsol": 0.01, "RPBE": 0.01, "optB86b-vdW": 0.01}, "activation energy at a fixed concentration of vacancies, eV": {"r²SCAN": 3.86, "PBEsol": 3.98, "RPBE": 3.62, "optB86b-vdW": 3.9}, "r²SCAN binding energy of a pair 5.62 Å apart, eV": -0.02, "the path's highest hop that moves the guest": {"in which": "the guest moves 3.08 Å", "its top over the lowest pair, eV": {"r²SCAN": 2.29, "PBEsol": 2.29, "RPBE": 2.09, "optB86b-vdW": 2.3}}, "directions": "That barrier is for travel in all three dimensions.", "agreement": "r²SCAN, PBEsol, RPBE and optB86b-vdW put the migration barrier from 3.64 to 3.99 eV, a spread of 9% of r²SCAN's value."}, "rates": {"about": "Each is log₁₀ of a rate in s⁻¹, as ν exp(−E/kT) with that functional's energy. ν is 4.4 THz, the frequency in a sine-shaped well of the limiting hop's r²SCAN height, length and mass. That leaves out the entropy and the number of equivalent hops, which can add two or more decades, and an error of 0.1 eV is 0.75 decades at 400 °C.", "one pair's passages over the highest saddle": {"100 °C": {"r²SCAN": -39.2, "PBEsol": -41.2, "RPBE": -36.5, "optB86b-vdW": -40.1}, "400 °C": {"r²SCAN": -16.1, "PBEsol": -17.2, "RPBE": -14.6, "optB86b-vdW": -16.6}, "800 °C": {"r²SCAN": -5.4, "PBEsol": -6.1, "RPBE": -4.4, "optB86b-vdW": -5.7}}}, "the lowest form, in r²SCAN": {"form": "The guest is on a site of Zr, 0.01 Å from its centre. Empty site: Zr (5.6 Å from the guest).", "guest's nearest atoms' distances, Å": {"N": [2.36, 2.36, 2.36, 2.37, 2.37, 2.37]}, "guest's Bader charge, e": 0.82, "guest's Bader volume, Å³": 6.5, "guest's moment, μB": 0.0, "relaxation volume, Å³": -3.3, "atoms around the guest (x y z from it, Å)": "N 0.00 0.00 2.36; N 0.00 2.36 0.00; N 2.36 0.00 0.00; N -2.37 0.00 -0.01; N 0.00 -2.37 -0.01; N -0.01 -0.01 -2.37; Zr 2.26 2.26 -0.06; Zr -2.27 0.00 2.27; Zr 0.00 -2.27 2.27; Zr -2.27 2.27 -0.01; Zr 2.27 -2.27 -0.01; Zr 0.00 2.27 -2.28; Zr 2.27 0.00 -2.28; Zr -2.28 -2.28 -0.01; Zr -2.28 0.00 -2.28; Zr 0.00 -2.28 -2.28; Zr 0.04 2.27 2.32; Zr 2.27 0.04 2.32"}, "the highest saddle, in r²SCAN": {"on a hop in which": "an atom of Zr moves 3.06 Å", "that atom's nearest atoms' distances, Å": {"N": [1.99, 2.04, 2.17, 2.35], "Na": [2.55]}, "guest's nearest atoms' distances, Å": {"N": [2.22, 2.25, 2.27, 2.4, 2.45, 2.63], "Zr": [2.55]}, "guest's Bader charge, e": 0.81, "guest's Bader volume, Å³": 6.3, "guest's moment, μB": 0.0, "relaxation volume, Å³": 2.9, "atoms around the guest (x y z from it, Å)": "N 0.14 0.12 -2.22; N -2.24 0.11 0.18; N 0.13 -2.26 0.18; N 0.27 2.37 0.25; N 2.44 0.20 0.20; Zr 1.37 1.07 1.87; N -0.06 -0.08 2.63; Zr -2.15 0.12 -2.11; Zr 0.14 -2.16 -2.11; Zr -2.15 -2.17 0.18; Zr -2.06 2.38 0.24; Zr 0.15 2.39 -2.11; Zr 2.40 -2.12 0.23; Zr 2.42 0.12 -2.13; Zr -2.19 0.15 2.46; Zr 0.16 -2.21 2.46"}, "path": {"about": "Energies here are r²SCAN's with the quicker settings, over form A, which is the lowest with the final ones. These hops can be repeated without end, and each round advances the guest by 1.62 Å along [1 0 -1] on average.", "forms": {"A": {"energy, eV": 0.0, "form": "The guest is on a site of Zr, 0.01 Å from its centre. Empty site: Zr (5.6 Å from the guest)."}, "B": {"energy, eV": 0.32, "form": "The guest is on a site of Zr, 0.08 Å from its centre. Empty site: Zr (3.2 Å from the guest)."}}, "hops": [{"from": "B", "to": "B", "in which": "an atom of Zr moves 3.06 Å", "top, eV": 3.82}, {"from": "B", "to": "B", "in which": "the guest moves 3.08 Å", "top, eV": 2.26}]}, "run_times": ["r²SCAN relaxation of the perfect supercell, in our DFT code (128 atoms): 57 s on 16 vCPUs (AMD EPYC).", "r²SCAN single points at the full cutoff, on the fine mesh with a search for lower electronic states, and on the coarse mesh, in our DFT code, 7 runs (127 to 128 atoms): 599 to 2,375 s each on 16 vCPUs (AMD EPYC, Intel Xeon).", "single points in PBEsol, RPBE, optB86b-vdW, in our DFT code, 4 runs (127 to 128 atoms): 121 to 779 s each on 8 vCPUs (AMD EPYC).", "relaxations of a reference crystal or molecule in each functional, in our DFT code, 8 runs (2 atoms): 6 to 15 s each on 8 vCPUs (AMD EPYC).", "a search for forms and paths with the learned potential PET-OMat-S 1.0, which only proposes structures (127 atoms): 473 s on 8 vCPUs (AMD EPYC).", "a stretch of the search for the lowest path, which is many r²SCAN relaxations and elastic bands, in our DFT code (127 atoms): 879 s on 16 vCPUs (AMD EPYC).", "a search for single sites' forms with the learned potential PET-OMat-S 1.0, which only proposes structures, 2 runs (127 to 128 atoms): 64 to 369 s each on 4 vCPUs (AMD EPYC, Intel Xeon).", "r²SCAN relaxations of one site, in our DFT code, 2 runs (127 to 128 atoms): 60 to 275 s each on 8 vCPUs (AMD EPYC, Intel Xeon)."]}